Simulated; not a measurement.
{"formula": "Ti2CSe", "space_group": "P6_3/mmc", "property": "orbital make-up of the electronic states", "method": {"name": "r²SCAN, with Löwdin's projections of the states", "program": "our DFT code", "known_error": "In our tests on 61 crystals, our DFT code and VASP agreed within 0.05 eV on a centre and 1 point on a share nine times in ten, but another choice of orbitals often changes a share by 10 to 60% of itself, and typically moves a centre by 0.1 eV, or by 0.3 for an early metal's d and 0.7 for a metal's p."}, "notes": ["Our DFT code projects the states on free atoms' orbitals, made orthogonal by Löwdin's method, and our own script averages over energy, so counts and shares are approximate.", "A shell's centre is the mean energy of the middle 80% of its filled states, over all its element's atoms, and its marks are the means around their 10% and 90% points. Its count includes its share of the bonds, so a formally empty shell has one too.", "Energies are from the Fermi level, and states are counted down to −17 eV. A shell may have gaps between its marks, so its centre is a mean and needn't be a level. Weight in a distant band can pull a mark far out, and the centre too.", "Densities of states are of both spins, and are converged to about 5%, except beside narrow peaks and in dips. Those at the Fermi level are averaged over about 0.1 eV, so beside a steep edge they take in its tail.", "The rest of the states lies in shells that aren't named, such as most elements' outer s, or in no orbital, as between the atoms. Most metals' empty p shells aren't projected on, so their neighbours' counts and shares take in part of that weight.", "These states are calculated without spin–orbit coupling, which would split Se 4p."], "values": {"filled_shells": {"Ti 3d": {"electrons_per_atom": 2.9, "centre_eV": -2.97, "lower_mark_eV": -7.7, "upper_mark_eV": -0.5}, "C 2p": {"electrons_per_atom": 3.4, "centre_eV": -3.59, "lower_mark_eV": -5.2, "upper_mark_eV": -2.7}, "Se 4p": {"electrons_per_atom": 4.6, "centre_eV": -4.7, "lower_mark_eV": -6.7, "upper_mark_eV": -2.2}}, "states_at_the_fermi_level_per_eV_per_atom": 0.28, "mean_states_per_eV_per_atom_in_ranges_from_the_fermi_level": {"−1.5 to 0 eV": 0.34, "−0.3 to 0 eV": 0.24, "0 to 0.3 eV": 0.33, "0 to 1.5 eV": 0.57}, "shares_at_the_fermi_level_percent": {"Ti 3d": 92, "Se 4p": 3, "C 2p": 2, "the rest": 3}, "states_at_the_fermi_level_per_eV_per_atom_of_its_element": {"Ti 3d": 0.51, "C 2p": 0.025, "Se 4p": 0.036}}, "structure": {"cell": {"a": 3.264, "c": 11.636}, "sites": [["Ti", "4f", "1/3", "2/3", 0.5933], ["C", "2a", 0, 0, 0], ["Se", "2c", "1/3", "2/3", 0.25]], "relaxed_in": "r²SCAN", "starting_structure": "a calculated one, made by putting other elements into a structure from the Materials Project or the Crystallography Open Database and relaxing it with the learned potential PET-OMat"}, "ground_state": {"method": "r²SCAN", "program": "our DFT code", "energy_above_hull_meV_per_atom": 0, "magnetic_order": "none"}, "notes_on_the_results": {"notes": ["Within 1.5 eV of the Fermi level the density of states, per eV and atom and averaged over about 0.1 eV, is highest (1.16) at the upper end of that range. Within 1.5 eV of the Fermi level it is lowest (0.23) at −0.20 eV."]}, "run_times": {"this_property": ["Our DFT code, r²SCAN single point with density of states (8 atoms, 507 k-points, 3,174-point k-mesh for the density of states): 26 s on 4 vCPUs (AMD EPYC)."]}}